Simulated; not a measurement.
{"formula": "Ba2MnPdO6", "space_group": "R-3m", "property": "band gap", "method": {"name": "HSE06, without phonons or spin–orbit coupling", "program": "dft", "known_error": "In our tests on 44 magnetic insulators of 3d metals, HSE06 missed the measured gap, mostly an edge of absorption, by 0.7 eV on average, and was usually too wide."}, "notes": ["Whether the gap is direct is judged in the zone of the magnetic cell, which is twice as large as the crystal's primitive cell and folds its bands.", "The remaining notes are on the crystal's structure and ground state.", "r²SCAN+U can choose the wrong magnetic order, or give one to a crystal that really has none."], "caution": "The crystal's structure or ground state is in some doubt; see the notes after the results.", "structure": {"cell": {"a": 5.717, "c": 28.336}, "sites": [["Ba", "6c", 0, 0, 0.1227], ["Ba", "6c", 0, 0, 0.2902], ["Mn", "3a", 0, 0, 0], ["Mn", "3b", 0, 0, 0.5], ["Pd", "6c", 0, 0, 0.4099], ["O", "18h", 0.149, 0.851, 0.4574], ["O", "18h", 0.1569, 0.8431, 0.04]], "relaxed_in": "r²SCAN+U (U = 1.7 eV on Mn)", "starting_structure": "a calculated one from the Alexandria database"}, "values": {"band_gap_eV": 1.69, "gap_type": "indirect", "least_direct_gap_eV": 1.73, "sizes_of_the_largest_moments_within_atomic_spheres_μB": {"Mn": 2.64}}, "ground_state": {"method": "r²SCAN+U", "program": "dft", "energy_above_hull_meV_per_atom": 52, "band_gap_eV": 0.61, "magnetic_order": "antiferromagnetic", "kind_of_order_is_decided_in_this_method": false}, "notes_on_the_results": {"notes": ["The remaining notes are on the crystal's structure and ground state.", "The magnetic order is undecided, since the lowest states are too close to rank with confidence."]}, "run_times": {"this_property": ["HSE06 single point with band energies (40 atoms, 18 k-points, bands at 11 k-points, spin-polarised): 1.8 min on 32 vCPUs (AMD EPYC)."]}}